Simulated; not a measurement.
{"formula": "Pb2Te3", "space_group": "C2/c", "property": "point defect", "of": {"defect": "Te vacancy", "site": ["Te", "8f", 0.166, 0.4003, 0.4332]}, "method": {"name": "DD-RSH-CAM supercell at one k-point, with the atoms held where r²SCAN+rVV10 left them after a search in PBEsol, and corrected for its size", "program": "VASP 6.6.1, with our DFT code for the band gap and the permittivities, and pydefect 0.10.1 for the correction", "known_error": "Seven anion vacancies' levels were 0.2 eV from measured ones on average."}, "notes": ["The remaining notes are on the crystal's structure and ground state.", "The ground state's two gaps alone don't show whether spin–orbit coupling has inverted the bands.", "Without spin–orbit coupling, the gap in r²SCAN+rVV10 of a compound of Pb, Bi or Po can be far wider than the real one, as it is in PbTe and Bi₂Te₃.", "With spin–orbit coupling a gap in r²SCAN+rVV10 is usually too narrow, unless the bands are inverted, so it needn't be nearer the real one than the gap without."], "caution": "Some of these results are doubtful; see the notes after them.", "values": {"host_band_gap_eV": 0.67, "stable_charges": [0], "transition_levels": []}, "structure": {"cell": {"a": 10.851, "b": 6.929, "c": 9.531, "beta": 108.24}, "sites": [["Pb", "8f", 0.1175, 0.1962, 0.1204], ["Te", "4e", 0, 0.8515, 0.25], ["Te", "8f", 0.166, 0.4003, 0.4332]], "relaxed_in": "r²SCAN+rVV10", "starting_structure": "a calculated one from the Alexandria database"}, "ground_state": {"method": "r²SCAN+rVV10", "program": "our DFT code", "energy_above_hull_meV_per_atom": 78, "magnetic_order": "none"}, "notes_on_the_results": {"notes": ["Charges from +2 to −2 were calculated, in a supercell of 50 atoms whose images lie 11.7 Å apart. There, at one mean-value k-point, away from Γ, VASP relaxed 16 defect structures with PBEsol, and then, with r²SCAN+rVV10, the best at each charge that the defect held. A relaxation stops, often at its first step in the second functional, once it is predicted to gain under 4 meV more in the first or 8 meV in the second, and that gain is counted. One that runs out of steps may have up to 50 meV left. The size correction (after Kumagai and Oba) uses a static permittivity taken as 48 to 128 by axis. In our DFT code's perturbation theory with r²SCAN a polar vibration is too near zero in frequency to fix the permittivity, and that vibration is taken as real and very soft. Of two sites it is on the one that is lowest at a charge of 0, by 0.05 eV in PBEsol. Its other charges were started only there, and on another site its levels may differ.", "VASP then ran DD-RSH-CAM on two of the defect's structures and on the perfect cell, with the atoms held. Those are the states that were stable in r²SCAN or might become so, and the hybrid hasn't tested any other charge. The valence-band top is the perfect cell's highest level, moved by r²SCAN's step from its k-point to the true top, and the gap of 0.7 eV is DD-RSH-CAM's by our DFT code. These values leave out spin–orbit coupling, which narrows the ground state's gap by 0.33 eV. DD-RSH-CAM's share of exact exchange falls from 100% at short range to 5% at long range, which is the inverse of the crystal's electronic permittivity, and is half way between at 0.4 Å.", "The defect is neutral at every Fermi level, with no level found in the gap. No positive state was found to be stable in the gap. No negative state was found to be stable in the gap (though the crossing (0/−2) lies only 0.07 eV inside the conduction band).", "Counting from the valence-band top, the study from r²SCAN+rVV10's energies, in HSE06's gap of 0.8 eV, has (0/−2) unsettled at 0.78 eV.", "At a charge of 0, its nearest Te (at first 2.80 Å away) moves about 0.35 Å inwards, and its 3 nearest Pb (at first 3.19 to 3.28 Å away) move by up to 0.2 Å outwards and 0.6 Å inwards.", "At a charge of −1 and −2 at least one starting structure didn't settle, or rearranged the whole cell, and is left out."]}, "run_times": {"this_property": ["Our DFT code, r²SCAN DFPT permittivity and Born charges with their ground state (10 atoms, 120 k-points, further k-points of its own for the field's response): 2.4 min on 16 vCPUs (AMD EPYC).", "Our DFT code, RPA@r²SCAN dielectric matrix at one q-point with its ground state (10 atoms, 3 k-points, 1,420 empty bands, 150 eV screening cutoff): 35 s on 16 vCPUs (AMD EPYC).", "Our DFT code, DD-RSH-CAM single point (10 atoms, 48 k-points): 4.2 min on 16 vCPUs (Intel Xeon).", "Our DFT code, DD-RSH-CAM's screened stand-in single point with band energies (10 atoms, 48 k-points, bands at 9 k-points): 5.4 min on 16 vCPUs (Intel Xeon).", "Our DFT code, r²SCAN single point, 2 runs (10 atoms): 8 s (30 k-points) and 19 s (120 k-points) on 4 vCPUs (AMD EPYC).", "Our DFT code, r²SCAN single point with band energies, 3 runs (10 atoms, 72 k-points): from 9 s (bands at 44 k-points) to 14 s (bands at 130 k-points) on 16 vCPUs (AMD EPYC), summing to 32 s.", "Our DFT code, r²SCAN single point with band energies (10 atoms, 72 k-points, bands at 21 k-points): 14 s on 4 vCPUs (AMD EPYC).", "Our DFT code, HSE06 single point with band energies (10 atoms, 48 k-points, bands at 9 k-points): 3.7 min on 16 vCPUs (AMD EPYC).", "Our DFT code, r²SCAN single point with band energies (10 atoms, 63 k-points, bands at 4 k-points): 14 s on 4 vCPUs (AMD EPYC).", "Our DFT code, r²SCAN DFPT Γ-point phonons, permittivity and Born charges with their ground state (10 atoms, 120 k-points, further k-points of its own for the field's response): 3.3 min on 16 vCPUs (AMD EPYC).", "Our DFT code, r²SCAN DFPT Γ-point phonons with their ground state (10 atoms, 486 k-points): 3.8 min on 16 vCPUs (AMD EPYC).", "pydefect, finite-size charge corrections, 14 runs: 2 to 3 s each on 4 vCPUs, summing to 34 s.", "Its runs, timed or not, include those on the perfect crystal, and the semilocal search for the defect's structures."]}}